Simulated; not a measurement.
{"formula": "La3CuGa2", "space_group": "Pnma", "property": "electric field gradients and quadrupole couplings", "method": {"name": "r²SCAN", "program": "dft", "known_error": "These runs use the DFT code's usual PAW data, as the ground state did."}, "notes": ["The gradients are for atoms at rest. Vzz is the tensor's principal value of largest size. A coupling is the size of eQVzz/h, for the isotope's tabulated quadrupole moment Q (Stone, IAEA, INDC(NDS)-0833, 2021). A site's number counts its element's sites in the structure's order."], "caution": "Some of these results are doubtful; see the notes after them.", "structure": {"cell": {"a": 12.201, "b": 4.49, "c": 11.874}, "sites": [["La", "4c", 0.0525, 0.25, 0.1277], ["La", "4c", 0.2212, 0.25, 0.8051], ["La", "4c", 0.3743, 0.25, 0.0577], ["Cu", "4c", 0.1226, 0.25, 0.3749], ["Ga", "4c", 0.3068, 0.25, 0.496], ["Ga", "4c", 0.4805, 0.25, 0.8157]], "relaxed_in": "r²SCAN", "starting_structure": "a calculated one from the Alexandria database"}, "values": {"sites": {"La1": {"Vzz_1e21_V_per_m2": 8.14, "asymmetry": 0.46, "isotope": "139La", "quadrupole_coupling_size_MHz": 40.5, "highest_NQR_line_MHz": 8.5}, "La2": {"Vzz_1e21_V_per_m2": -9.08, "asymmetry": 0.29, "isotope": "139La", "quadrupole_coupling_size_MHz": 45.2, "highest_NQR_line_MHz": 9.6}, "La3": {"Vzz_1e21_V_per_m2": 15.2, "asymmetry": 0.69, "isotope": "139La", "quadrupole_coupling_size_MHz": 75.7, "highest_NQR_line_MHz": 15.4}, "Cu": {"Vzz_1e21_V_per_m2": 8.12, "asymmetry": 0.16, "Vzz_axis": "at 88° to its shortest bond (to Ga)", "isotope": "63Cu", "quadrupole_coupling_size_MHz": 43.2, "highest_NQR_line_MHz": 21.7}, "Ga1": {"Vzz_1e21_V_per_m2": -2.63, "asymmetry": 0.95, "isotope": "69Ga", "quadrupole_coupling_size_MHz": 10.9, "highest_NQR_line_MHz": 6.2}, "Ga2": {"Vzz_1e21_V_per_m2": -3.0, "asymmetry": 0.42, "isotope": "69Ga", "quadrupole_coupling_size_MHz": 12.4, "highest_NQR_line_MHz": 6.39}}}, "ground_state": {"method": "r²SCAN", "program": "dft", "energy_above_hull_meV_per_atom": 27, "magnetic_order": "ferromagnetic", "kind_of_order_is_decided_in_this_method": false}, "notes_on_the_results": {"notes": ["By Löwdin's projections in the DFT code, Cu's d orbitals hold 9.67 electrons, and dxy + dx²−y² − (dxz + dyz)/2 − dz² is −0.02, with z along the axis of Vzz. These counts move charge from anions to cations, so they compare only between sites with like neighbours, and to about 0.03 electron. A positive imbalance makes Vzz more positive, but uneven p orbitals, which aren't counted, often outweigh it.", "At La1, La2, La3, Ga1 and Ga2, a coarser mesh of k-points may change the gradient by up to a quarter, or by 0.04 × 10²¹ V/m² where it is small.", "Where the asymmetry is near 1, Vzz's sign and axis say little.", "The remaining notes are on the crystal's structure and ground state.", "The magnetic order is undecided, since a rougher run with opposed spins, which are slight within the atomic spheres, ended near or below parallel spins and wasn't followed up. DFT often gives a metal weak moments that the real one lacks, so this one's may not be real."]}, "run_times": {"this_property": ["r²SCAN single point with electric field gradients (24 atoms, 288 k-points, spin-polarised): 13 min on 16 vCPUs (Intel Xeon).", "r²SCAN single point with electric field gradients on a coarser k-mesh as a check (24 atoms, 144 k-points, spin-polarised): 6.1 min on 16 vCPUs (Intel Xeon).", "r²SCAN single point, 2 runs (24 atoms, 144 k-points, spin-polarised): 5.1 to 6.5 min each on 16 vCPUs (Intel Xeon).", "Together these used 8.1 vCPU-hours."]}}